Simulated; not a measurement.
{"material": "amorphous La₇₃Si₂₇ oxide", "family": "amorphous high-κ oxides", "design": {"base": "La", "second": "Si", "second_percent": 27, "third": null, "third_percent": 0, "fourth": null, "fourth_percent": 0, "nitrogen": 0}, "nominal_atomic_percent": {"La": 27.7, "O": 62.05, "Si": 10.25}, "method": "One cell of this glass, which learned potentials quenched from the melt and DFT then relaxed. One cell's values scatter about the glass's. Springs kept the hot anions from pairing. So fast a quench leaves more disorder than a real glass has, and the composition may really crystallise or unmix. VASP then calculated the cells in r²SCAN+rVV10 at one k-point, without spin. A cell counts as relaxed if no force is over 0.15 eV/Å. A learned potential proposes how the ions follow a strain or a field, and directions in which it slides are pinned. That can leave one cell's modulus a fifth too high. The moduli are Voigt's averages, an upper bound. Neighbours are counted within 1.32 times the cation's usual distance to its three nearest anions, and their means are over the cations. The mean bond length averages each kind of bond's median. The formation energy is from the elements' crystals and molecules, whose runs had their own cutoff and k-meshes, with no correction. The electrons' responses are plain r²SCAN's. The spectrum is of independent electrons on a finer mesh, with the empty bands raised by HSE06's shift. Tauc's line is fitted where α is 30,000 to 200,000 per cm, and no gap is given where it ends well below the cells' lowest transitions. The index is at 633 nm, from ε∞ in a finite field, with that spectrum's dispersion.", "check_against_measurements": {"summary": "Against measurements on dense films and bulk glasses of oxides and oxynitrides, this method's mean error, and its root-mean-square error in a change, were: density 1% low and 5% (45 cases); Young's modulus 18% low and 21% (29 cases); index 1% high and 3% (34 cases); dielectric constant κ 3% low and 37% (76 cases); Tauc gap 13% low and 23% (31 cases, and 1 with no value). Over amorphous materials of all sorts, they were 1% high and 2% for 50 bond lengths, and 1% high and 13% for 53 coordination numbers. No formation energy or thermal conductivity was compared.", "properties": {"density": {"bar": "met", "least_change_taken_as_resolved": "12%"}, "Young's modulus": {"bar": "missed, with an error in a change of 21% (23% among films), against a bar of 11% and 64% for predicting no change", "least_change_taken_as_resolved": "26%"}, "refractive index": {"bar": "missed, with an error in a change of 4.1% among films, against a bar of 3.5% and 19% for predicting no change", "least_change_taken_as_resolved": "7%"}, "dielectric constant κ": {"bar": "missed, with an error in a change of 37% (45% among films), against a bar of 15% and 90% for predicting no change", "least_change_taken_as_resolved": "57%"}, "Tauc gap": {"bar": "missed, with an error in a change of 23%, against a bar of 9% and 39% for predicting no change", "least_change_taken_as_resolved": "26%"}, "mean bond length": {"bar": "missed, with an error in a change of 2.7% among films, against a bar of 2% and 22% for predicting no change", "least_change_taken_as_resolved": "4%"}, "mean coordination number": {"bar": "missed, with an error in a change of 13% (15% among films), against a bar of 10% and 69% for predicting no change", "least_change_taken_as_resolved": "17%"}}}, "known_limit": "In the comparison with measurements, five of nine films with much La or Zr had a calculated κ of 1.6 to 1.8 times the measured one, though two of LaLuO₃ had a third too little. So a rise in κ that comes from adding either may not be real.", "atoms_in_the_cell": {"La": 28, "O": 64, "Si": 11}, "density_g_per_cm3": 5.538, "youngs_modulus_gpa": 91.784, "mean_coordination": 6.333, "mean_bond_length_angstrom": 2.348, "formation_energy_ev_per_atom": -3.59, "static_dielectric_constant": 18.199, "refractive_index": 1.944, "tauc_gap_ev": 5.602, "bulk_modulus_gpa": 83.712, "shear_modulus_gpa": 34.839, "electronic_dielectric_constant": 3.684, "hse06_gap_between_levels_at_gamma_ev": 5.406, "failures": [], "structure_from_the_learned_potential": {"cubic_cell_side_angstrom": 11.649, "positions_angstrom": {"La": [[11.378, 5.733, 5.127], [2.438, 3.428, 6.977], [10.769, 8.448, 8.495], [9.12, 10.694, 5.908], [5.687, 2.422, 0.726], [4.363, 0.655, 9.438], [6.697, 8.228, 8.278], [2.645, 4.104, 3.201], [4.466, 5.82, 0.469], [0.875, 6.548, 0.324], [10.578, 9.04, 2.36], [0.502, 0.405, 3.77], [3.806, 10.283, 6.249], [1.98, 3.175, 10.718], [1.451, 10.755, 11.523], [7.633, 7.716, 0.069], [6.556, 8.76, 3.371], [8.385, 10.97, 10.016], [9.296, 3.99, 10.932], [3.735, 6.851, 5.379], [3.03, 8.717, 2.291], [0.671, 0.16, 8.133], [6.966, 4.947, 2.945], [2.954, 8.504, 9.322], [5.98, 1.369, 4.366], [8.416, 3.701, 6.73], [6.083, 4.61, 9.267], [8.593, 0.293, 2.22]], "O": [[8.364, 4.037, 8.961], [1.928, 5.175, 5.335], [4.512, 8.403, 7.446], [4.427, 9.0, 4.287], [11.047, 8.95, 6.091], [0.942, 9.164, 3.883], [0.273, 1.147, 10.611], [8.636, 9.75, 1.059], [3.022, 10.735, 8.349], [10.744, 0.845, 5.928], [2.438, 11.117, 2.142], [2.046, 4.886, 8.772], [6.376, 6.659, 4.664], [10.491, 3.581, 5.637], [7.19, 2.18, 2.6], [1.394, 10.794, 5.862], [4.188, 2.896, 5.317], [7.233, 11.017, 3.983], [5.335, 9.515, 1.41], [4.43, 3.599, 10.635], [11.331, 5.895, 7.631], [6.122, 6.844, 1.707], [5.947, 6.765, 10.116], [3.904, 10.304, 10.936], [9.838, 6.281, 0.326], [1.15, 2.245, 5.242], [11.193, 0.064, 1.217], [2.264, 4.775, 0.772], [1.979, 8.294, 6.236], [0.248, 4.152, 3.161], [6.839, 0.977, 9.036], [8.846, 5.739, 5.188], [6.037, 0.132, 0.039], [9.535, 4.46, 2.183], [8.623, 7.037, 2.496], [3.151, 1.227, 0.233], [4.466, 1.195, 2.559], [2.984, 7.572, 11.592], [7.322, 10.553, 7.667], [4.91, 4.16, 2.183], [0.18, 2.512, 7.634], [7.124, 4.297, 11.644], [6.564, 3.824, 5.066], [10.11, 10.783, 8.329], [5.949, 3.093, 7.421], [3.148, 6.568, 3.042], [11.175, 6.632, 2.591], [9.324, 1.326, 11.447], [0.829, 9.775, 9.53], [8.755, 8.521, 9.619], [11.58, 4.764, 10.197], [4.523, 5.072, 6.704], [6.385, 9.537, 10.531], [10.252, 1.958, 3.096], [0.877, 7.094, 9.574], [11.173, 2.84, 0.849], [5.255, 0.378, 6.946], [7.248, 6.101, 7.2], [0.757, 8.88, 1.017], [10.082, 10.79, 3.722], [2.583, 1.837, 8.805], [7.972, 8.301, 5.884], [1.908, 1.945, 2.446], [7.746, 1.171, 6.382]], "Si": [[6.79, 0.463, 7.494], [3.043, 0.957, 1.854], [0.591, 5.59, 8.936], [5.307, 3.791, 6.114], [10.899, 1.302, 0.207], [7.649, 6.703, 5.722], [0.888, 9.255, 5.506], [5.402, 10.273, 11.635], [11.394, 2.32, 6.083], [10.771, 3.306, 2.437], [9.801, 6.096, 1.944]]}}, "structure_relaxed_by_dft": {"cubic_cell_side_angstrom": 11.612, "positions_angstrom": {"La": [[11.346, 5.761, 5.107], [2.435, 3.438, 6.957], [10.738, 8.417, 8.478], [9.086, 10.656, 5.895], [5.678, 2.41, 0.734], [4.35, 0.683, 9.414], [6.679, 8.198, 8.25], [2.644, 4.082, 3.209], [4.459, 5.793, 0.479], [0.876, 6.513, 0.339], [10.547, 9.017, 2.325], [0.492, 0.396, 3.755], [3.772, 10.251, 6.238], [1.953, 3.153, 10.686], [1.456, 10.723, 11.477], [7.602, 7.695, 0.067], [6.548, 8.738, 3.38], [8.346, 10.95, 9.975], [9.271, 3.976, 10.915], [3.734, 6.832, 5.372], [3.03, 8.684, 2.283], [0.652, 0.177, 8.098], [6.961, 4.927, 2.931], [2.955, 8.458, 9.295], [5.97, 1.372, 4.359], [8.418, 3.69, 6.71], [6.062, 4.578, 9.236], [8.565, 0.291, 2.203]], "O": [[8.334, 4.001, 8.944], [1.934, 5.174, 5.328], [4.493, 8.372, 7.432], [4.404, 8.978, 4.28], [10.996, 8.87, 6.058], [0.949, 9.099, 3.862], [0.274, 1.133, 10.568], [8.585, 9.73, 1.044], [3.013, 10.715, 8.337], [10.706, 0.849, 5.912], [2.421, 11.071, 2.156], [2.045, 4.879, 8.751], [6.344, 6.633, 4.66], [10.469, 3.587, 5.591], [7.176, 2.186, 2.586], [1.366, 10.75, 5.837], [4.173, 2.917, 5.28], [7.204, 10.981, 3.976], [5.344, 9.481, 1.406], [4.427, 3.516, 10.575], [11.283, 5.872, 7.604], [6.098, 6.826, 1.712], [5.899, 6.75, 10.065], [3.886, 10.271, 10.918], [9.819, 6.283, 0.322], [1.169, 2.231, 5.23], [11.15, 0.047, 1.22], [2.263, 4.742, 0.76], [1.968, 8.25, 6.24], [0.259, 4.161, 3.146], [6.795, 0.982, 9.003], [8.832, 5.73, 5.141], [6.043, 0.137, 0.037], [9.506, 4.451, 2.171], [8.593, 7.034, 2.491], [3.139, 1.206, 0.226], [4.446, 1.194, 2.57], [2.982, 7.537, 11.553], [7.276, 10.526, 7.625], [4.901, 4.14, 2.196], [0.158, 2.533, 7.618], [7.1, 4.318, 0.016], [6.564, 3.824, 5.063], [10.07, 10.75, 8.311], [5.922, 3.056, 7.408], [3.155, 6.536, 3.026], [11.15, 6.626, 2.597], [9.284, 1.319, 11.411], [0.823, 9.744, 9.498], [8.725, 8.48, 9.596], [11.533, 4.733, 10.175], [4.524, 5.065, 6.719], [6.36, 9.513, 10.474], [10.228, 1.948, 3.09], [0.867, 7.07, 9.56], [11.147, 2.827, 0.844], [5.229, 0.397, 6.868], [7.248, 6.073, 7.181], [0.757, 8.845, 0.992], [10.047, 10.741, 3.71], [2.567, 1.846, 8.762], [7.946, 8.288, 5.856], [1.882, 1.941, 2.427], [7.743, 1.187, 6.36]], "Si": [[6.756, 0.482, 7.453], [3.025, 0.948, 1.853], [0.576, 5.567, 8.914], [5.3, 3.785, 6.104], [10.862, 1.289, 0.207], [7.634, 6.683, 5.702], [0.878, 9.199, 5.487], [5.393, 10.246, 11.596], [11.363, 2.325, 6.057], [10.748, 3.301, 2.434], [9.775, 6.09, 1.943]]}}, "run_times": ["melt and quench on the learned potential PET-MAD-S 1.6 (with VASP's single points, to correct its pressure), 6 runs (100 to 103 atoms): 4,546 to 11,213 s each on 4 vCPUs (AMD EPYC, Intel Xeon).", "r²SCAN+rVV10 relaxation in VASP, 6 runs (100 to 103 atoms): 468 to 1,331 s each on 16 vCPUs (Intel Xeon).", "r²SCAN response to a field in VASP, 4 runs (100 to 103 atoms): 2,333 to 3,627 s each on 16 vCPUs (AMD EPYC, Intel Xeon).", "r²SCAN+rVV10 force constants in VASP, 4 runs (100 to 103 atoms): 811 to 2,081 s each on 16 vCPUs (AMD EPYC, Intel Xeon).", "r²SCAN+rVV10 elastic constants in VASP, 6 runs (100 to 103 atoms): 1,535 to 3,211 s each on 16 vCPUs (AMD EPYC, Intel Xeon).", "HSE06 levels in VASP, 4 runs (100 to 103 atoms): 346 to 565 s each on 16 vCPUs (AMD EPYC, Intel Xeon).", "r²SCAN optical spectrum in VASP, 4 runs (100 to 103 atoms): 1,201 to 2,173 s each on 16 vCPUs (AMD EPYC, Intel Xeon)."]}